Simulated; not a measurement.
{"formula": "Sr3AlN3", "space_group": "P6_3/m", "property": "lattice thermal conductivity", "of": {"temperature_K": 600}, "method": {"name": "the phonons' Boltzmann equation with three-phonon, four-phonon and isotope scattering, and wave-like tunnelling between branches, on forces from r²SCAN", "program": "The DFT code, phono3py 4.13 and FourPhonon 1.3, with our own scripts for the force constants", "known_error": "In our test of r²SCAN near 300 K on 7 crystals with such strongly damped phonons, it was typically a factor of 1.4 from the measured value, and mostly too low."}, "notes": ["The crystal is taken as perfectly ordered, and any mixing of its elements on one kind of site, as in a solid solution, would usually lower the conductivity, and greatly if their masses differ widely.", "The conductivity is a mean over directions, for the perfect lattice as it is at 0 K, whether or not that survives to this temperature.", "The force constants were fitted to the forces in 86 randomly displaced supercells, with Born charges found by perturbation theory with r²SCAN.", "The strongest bonds set the cubic forces' share, which says little of a loosely held atom.", "The carriers' medians are weighted by the heat that each mode carries, and that of the free path needn't be the product of the other two. These medians follow whichever modes still carry the heat, so more scattering can raise them.", "Branches are counted from the lowest at each wavevector.", "The phonons' mesh has 539 wavevectors, and a listed mode's share of the heat is that of all its equivalent wavevectors together. The modes nearest Γ also stand for the longer waves that the mesh misses, so their shares, and those of the lowest frequencies, depend on the mesh.", "Tunnelling between branches is in the conductivity, and is left out of the shares of the heat and of the medians.", "Wavevectors q are in the reciprocal axes of the conventional cell."], "caution": "Some of these results are doubtful; see the notes after them.", "values": {"conductivity_W_per_m_K": 2.6, "conductivity_by_axis_W_per_m_K": {"a": 2.2, "b": 2.2, "c": 3.4}, "isotopically_pure_conductivity_W_per_m_K": 2.6, "conductivity_in_100_nm_grains_W_per_m_K": 1.9, "conductivity_by_axis_within_one_100_nm_grain_W_per_m_K": {"a": 1.6, "b": 1.6, "c": 2.4}, "frequency_below_which_heat_is_carried_in_100_nm_grains_cm-1": {"50%": 66, "90%": 161}, "percent_of_heat_by_the_lowest_three_branches_in_100_nm_grains": 71, "lattice_thermal_diffusivity_mm2_per_s": 1.3, "isochoric_heat_capacity_MJ_per_m3_K": 2.04, "heat_carriers": {"median_free_path_nm": 22, "median_speed_km_per_s": 2.9, "median_lifetime_ps": 6.7, "percent_of_heat_capacity_that_carries_half_the_heat": 0.59}, "frequency_below_which_heat_is_carried_cm-1": {"50%": 49, "90%": 123}, "percent_of_heat_by_frequency_cm-1": {"0 to 50": 51, "50 to 100": 34, "100 to 150": 8, "150 to 200": 1, "200 to 250": 1, "250 to 300": 3, "over 300": 2}, "percent_of_heat_by_branch": {"1": 18, "2": 42, "3": 19, "4": 4, "5": 2, "6": 1, "7 to 42": 14}, "modes_that_carry_the_most_heat": [{"branch": 2, "at": "q = (1/7, 0, 0)", "equivalent_wavevectors": 6, "frequency_cm-1": 22, "speed_km_per_s": 3.1, "lifetime_ps": 77, "percent_of_heat": 10.5}, {"branch": 3, "at": "q = (1/7, 0, 1/11)", "equivalent_wavevectors": 12, "frequency_cm-1": 48, "speed_km_per_s": 5.1, "lifetime_ps": 8.5, "percent_of_heat": 5.3}, {"branch": 2, "at": "q = (0, 0, 1/11)", "equivalent_wavevectors": 2, "frequency_cm-1": 17, "speed_km_per_s": 3.0, "lifetime_ps": 130, "percent_of_heat": 4.7}, {"branch": 1, "at": "q = (0, 0, 1/11)", "equivalent_wavevectors": 2, "frequency_cm-1": 17, "speed_km_per_s": 3.0, "lifetime_ps": 130, "percent_of_heat": 4.7}, {"branch": 2, "at": "q = (1/7, 0, 1/11)", "equivalent_wavevectors": 12, "frequency_cm-1": 28, "speed_km_per_s": 2.9, "lifetime_ps": 18, "percent_of_heat": 3.5}, {"branch": 2, "at": "q = (1/7, 1/7, 0)", "equivalent_wavevectors": 6, "frequency_cm-1": 38, "speed_km_per_s": 3.0, "lifetime_ps": 34, "percent_of_heat": 3.2}, {"branch": 1, "at": "q = (1/7, 0, 0)", "equivalent_wavevectors": 6, "frequency_cm-1": 22, "speed_km_per_s": 2.9, "lifetime_ps": 18, "percent_of_heat": 2.2}, {"branch": 3, "at": "q = (1/7, 0, 0)", "equivalent_wavevectors": 6, "frequency_cm-1": 36, "speed_km_per_s": 4.8, "lifetime_ps": 6.6, "percent_of_heat": 2.2}], "heat_capacity_weighted_anharmonic_linewidth_percent_of_frequency": 4.6, "cubic_forces_at_classical_thermal_displacements_percent_of_harmonic": 24, "four_phonon_percent_of_heat_carrying_phonons_scattering": 11, "tunnelling_percent_of_conductivity": 12}, "structure": {"cell": {"a": 7.603, "c": 5.37}, "sites": [["Sr", "6h", 0.359, 0.0733, 0.25], ["Al", "2c", "1/3", "2/3", 0.25], ["N", "6h", 0.1061, 0.6951, 0.25]], "relaxed_in": "r²SCAN", "starting_structure": "a calculated one from the Materials Project"}, "ground_state": {"method": "r²SCAN", "program": "dft", "energy_above_hull_meV_per_atom": 49, "magnetic_order": "none"}, "notes_on_the_results": {"notes": ["The conductivity would be 12% higher without four-phonon scattering, and unchanged in the relaxation-time approximation.", "Our own correction for the longest sound waves, which phono3py's mesh samples poorly, gives 13% of the conductivity.", "The grains' walls are taken to scatter every phonon. The conductivity in grains includes 0.31 W/(m K) of tunnelling, which was calculated again with the walls' scattering added to the modes' widths. The values by axis within one grain include tunnelling.", "Tunnelling isn't calculated again for the mean values without four-phonon scattering and with one isotope of each element, but is held at 0.31 W/(m K).", "By the fitted force constants, the lowest optical mode at Γ is 100 cm⁻¹, moving the atoms mostly perpendicular to c, with 98% of its kinetic energy on Sr; and the lowest mode of the waves that double the cell, at M, is 55 cm⁻¹, moving the atoms mostly perpendicular to c, with 85% of its kinetic energy on Sr. A mode can be low because its atoms are heavy, so these shares needn't show which atom is held most loosely.", "At 600 K its phonons are strongly damped. Heat then also shifts their frequencies, which is left out, and can change the value by a third or more.", "A separate calculation of its harmonic spectrum, by frozen waves, found no imaginary mode at its own wavevectors.", "The remaining notes are on the crystal's structure and ground state.", "Another structure of this formula, one built by analogy with a form of Ca₃AlN₃, in space group P2_1/c, lies 35 meV per atom below the crystal.", "At its size, the gap in r²SCAN is typically 20 to 40% too narrow, by our tests, and can be under half the real one."]}, "run_times": {"this_property": ["Drawing of randomly displaced supercells: 1 s on 4 vCPUs (AMD EPYC).", "r²SCAN single point, 88 runs: from 6 s (56 atoms, 2×2×2 k-mesh) to 48 s (70 atoms, 12 k-points) on 16 vCPUs, summing to 29 min.", "r²SCAN single point, 2 runs (42 atoms, 2×2×2 k-mesh): 36 to 45 s each on 4 vCPUs (Intel Xeon).", "r²SCAN DFPT permittivity and Born charges with their ground state (14 atoms, 96 k-points, 324-point k-mesh for the density and further k-points of its own for the field's response): 44 s on 16 vCPUs (Intel Xeon).", "phono3py and FourPhonon, phonon Boltzmann transport with three-phonon scattering and randomly sampled four-phonon processes, after a fit of force constants to given forces (14 atoms, 539 three-phonon q-points): 2.1 min on 16 vCPUs (AMD EPYC).", "Together these used 8.5 vCPU-hours."]}}